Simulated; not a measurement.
{"series": "The resistivity of foreign atoms on the Rh site 4c (number 1) of Rh2Si", "what_changes": "the foreign element", "about": "These values are gathered from the members' own records, and the series may have further members that aren't given here. A pair of members is compared in the methods that have both. The methods disagree on it if two put it in opposite orders, each by more than any stated margin, and it's otherwise too close to tell if one is within that margin. Signs are counted likewise. A percentage is null where the mean size is within the margin. Agreement between methods doesn't show that they're right.", "quantities": [{"quantity": "the added resistivity in the dilute limit, in µΩ·cm per at.%, as a mean over directions", "methods_and_checks": ["The cold residual resistivity of a lone relaxed defect, by plane-wave PAW DFT, with no spin–orbit coupling. This method passed its lab check on elemental metals. The main method differed from the measured residual resistivities of 67 solutes and vacancies, in 12 elemental metals, by 30% on average, where our limit for passing is 35%. The 6 vacancies were off by a factor of 1.6 on average (5 too high), and the 12 solutes in cobalt by a factor of 1.6 on average (11 too low). The worst was a magnetic solute, too low by a factor of 4.9 in r²SCAN, but within a quarter in three other functionals. The main method differed from 6 less certain values, among them Ru's only two, by a factor of 2.3 on average. We found no measurement for Rh, Ir or a compound."], "members": [{"member": "C bound to a vacancy on the Rh site 4c (number 1)", "r²SCAN": 60.0, "PBEsol": 56.9, "RPBE": 59.3, "LAK": 63.4}, {"member": "N bound to a vacancy on the Rh site 4c (number 1)", "r²SCAN": 53.8, "PBEsol": 51.2, "RPBE": 52.8, "LAK": 56.3}, {"member": "O bound to a vacancy on the Rh site 4c (number 1)", "note": "Another form lies within 0.04 eV, and may be the real one.", "r²SCAN": 46.9, "PBEsol": 44.7, "RPBE": 45.9, "LAK": 48.8}, {"member": "Cl", "r²SCAN": 61.6, "PBEsol": 59.1, "RPBE": 61.0, "LAK": 64.8}], "agreement": {"margin": 0.1, "all methods": {"on_each_member's_sign": {"agree": 4, "disagree": 0}, "on_each_pair's_order": {"agree": 6, "disagree": 0}}, "PBEsol against r²SCAN": {"on_each_member's_sign": {"agree": 4, "disagree": 0}, "on_each_pair's_order": {"agree": 6, "disagree": 0}, "mean_difference": -2.6, "mean_absolute_difference_as_percent_of_the_mean_size": 4.7, "mean_absolute_difference_in_changes_between_members_as_percent_of_their_mean_size": 5.6}, "RPBE against r²SCAN": {"on_each_member's_sign": {"agree": 4, "disagree": 0}, "on_each_pair's_order": {"agree": 6, "disagree": 0}, "mean_difference": -0.825, "mean_absolute_difference_as_percent_of_the_mean_size": 1.5, "mean_absolute_difference_in_changes_between_members_as_percent_of_their_mean_size": 3.0}, "LAK against r²SCAN": {"on_each_member's_sign": {"agree": 4, "disagree": 0}, "on_each_pair's_order": {"agree": 6, "disagree": 0}, "mean_difference": 2.75, "mean_absolute_difference_as_percent_of_the_mean_size": 4.9, "mean_absolute_difference_in_changes_between_members_as_percent_of_their_mean_size": 10.3}}}]}